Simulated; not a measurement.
{"formula": "CoPd4", "space_group": "I4/mmm", "property": "relaxed structure and formation energy", "method": {"name": "r²SCAN", "program": "dft", "known_error": "On magnetic metals in our tests, it missed measured formation enthalpies by 0.08 eV per atom and volumes by 2% on average. Its competing phases and elements may have used one too. Put on one zero, their energies agreed within 0.13 meV per atom in nine of ten, but about one magnetic run in fifty ended in another state."}, "notes": ["A learned potential took the relaxation's first steps, and DFT finished it. No distortion of lower symmetry was looked for, except any that an order of spins or orbitals brings, so the crystal may be unstable against one.", "The hull is built from a list of measured and predicted phases of these elements, in the same method. Most of those were relaxed by a learned potential and then loosely by DFT, which in a few left the potential's cell as it was.", "In our tests the cohesive energies of 22 transition metals missed by 0.4 eV per atom on average, and a compound carries its elements' errors in proportion.", "The states at the Fermi level are averaged over about 0.1 eV.", "A label such as Pd1 counts that element's sites, in the structure's order.", "The formation energy is relative to ferromagnetic fcc Co (lower in r²SCAN than its usual form) and fcc Pd (ferromagnetic in r²SCAN, unlike the real metal; the moments lower it by about 10 meV per atom).", "Our list of phases has no other structure of this formula, so none was compared.", "r²SCAN puts the magnetic metals Cr, Fe and Co too low in energy beside many of their compounds, so one that has been made can seem unstable, most of all where that element is among its competing phases. In our tests, the formation energies of CoSb, Co₂P, Zr₂Co, HfCo₂, FeGe, FeSi and Cr₃Si lay about 0.1 to 0.2 eV per atom above measured ones, but those of Pt's alloys with Cr or Fe (CrPt₃, FePt, FePt₃ and Fe₃Pt) lay about as far below.", "r²SCAN can give a metal moments that are too large, or that the real one lacks, and can choose the wrong order."], "values": {"formation_energy_eV_per_atom": -0.017, "energy_above_hull_meV_per_atom": 6, "cohesive_energy_eV_per_atom": 4.24, "band_gap_eV": 0.0, "states_at_fermi_level_per_eV_per_atom": 0.93, "unenhanced_sommerfeld_coefficient_mJ_per_K2_per_mol_of_atoms": 2.19, "density_g_per_cm3": 11.31, "volume_Å3_per_atom": 14.23, "magnetic_order": "ferromagnetic", "kind_of_order_is_decided_in_this_method": true, "net_moment_μB_per_formula_unit": 3.17, "dimensions_of_bonding": 3, "is_polar": false, "nearest_neighbours_Å": {"Co–Pd": 2.61, "Pd–Pd": 2.71}, "neighbours": {"Co": "8 Pd at 2.61 Å and 4 Co at 2.71 Å [cuboctahedron]", "Pd1": "12 Pd (4 at 2.71, 4 at 2.80 and 4 at 2.81 Å) [cuboctahedron]", "Pd2": "4 Co at 2.61 Å and 8 Pd (4 at 2.71 and 4 at 2.81 Å) [cuboctahedron]"}, "lowest_mixture_of_other_formulas": [{"formula": "CoPd8", "space_group": "I4/mmm", "share_of_atoms": 0.6, "formation_energy_eV_per_atom": -0.021, "structure_is_from": "OQMD"}, {"formula": "CoPd2", "space_group": "I4/mmm", "share_of_atoms": 0.4, "formation_energy_eV_per_atom": -0.025, "structure_is_from": "Alexandria"}], "energy_above_that_mixture_meV_per_atom": 6}, "structure": {"cell": {"a": 2.712, "c": 19.342}, "sites": [["Co", "2a", 0, 0, 0], ["Pd", "4e", 0, 0, 0.1974], ["Pd", "4e", 0, 0, 0.4087]], "relaxed_in": "r²SCAN", "before_relaxation": {"source": "a calculated one from the Alexandria database", "space_group": "I4/mmm", "cell": {"a": 2.744, "c": 19.354}, "sites": [["Co", "2a", 0, 0, 0], ["Pd", "4e", 0, 0, 0.197], ["Pd", "4e", 0, 0, 0.4091]]}}, "notes_on_the_results": {"notes": ["The relaxed crystal is itself among the listed phases, one from Alexandria."]}, "run_times": {"relaxation_and_ground_state": ["The learned potential PET-OMat, first guess at the structure, which DFT may not use (5 atoms): 10 s on 4 vCPUs (AMD EPYC).", "r²SCAN single point, 17 runs: from 6 s (5 atoms, 484 k-points, spin-polarised, light settings) to 5.8 min (20 atoms, 400 k-points, spin-polarised) on 4 vCPUs, summing to 15 min.", "r²SCAN single point (20 atoms, 400 k-points, spin-polarised, light settings): 2.5 min on 16 vCPUs (Intel Xeon).", "r²SCAN relaxation, 2 runs (5 atoms, spin-polarised): 31 s (512 k-points, 5 steps) and 39 s (1,600 k-points, 4 steps) on 4 vCPUs (Intel Xeon).", "r²SCAN single point (5 atoms, 484 k-points, spin-polarised, light settings): 26 s on 4 vCPUs (Intel Xeon 6975P-C).", "r²SCAN single point with band energies (5 atoms, 1,600 k-points, bands at 292 k-points, spin-polarised): 50 s on 4 vCPUs (Intel Xeon 6975P-C).", "Together these used 1.8 vCPU-hours."]}}